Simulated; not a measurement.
{"formula": "GdOsIrSi2", "space_group": "I-4m2", "property": "electric field gradients and quadrupole couplings", "method": {"name": "r²SCAN", "program": "dft", "known_error": "These runs use the DFT code's usual PAW data, as the ground state did."}, "notes": ["The gradients are for atoms at rest. Vzz is the tensor's principal value of largest size. A coupling is the size of eQVzz/h, for the isotope's tabulated quadrupole moment Q (Stone, IAEA, INDC(NDS)-0833, 2021).", "Spin–orbit coupling is left out, which can move the gradients at and beside Gd, Os and Ir. In our tests it moved some heavy elements' by next to nothing, and Bi's in Bi₂Se₃ by over half.", "The gradient at Gd is less sure than the known error says: in our tests on three metals, Gd's was 0.4 to 1.6 times the measured one.", "We haven't compared a gradient at Os with measurement, so the known error doesn't cover it.", "The gradients are those of the magnetic state, whose order, uneven filling of the orbitals or slight distortion can give a site a gradient or an asymmetry that the structure's symmetry forbids. Where it makes a site's atoms differ, the largest is given. An NQR line leaves out the hyperfine field of that order, which would split it.", "The remaining notes are on the crystal's structure and ground state.", "r²SCAN can choose the wrong magnetic order in a metal."], "caution": "Some of these results are doubtful; see the notes after them.", "structure": {"cell": {"a": 4.136, "c": 9.777}, "sites": [["Gd", "2a", 0, 0, 0], ["Os", "2c", 0, 0.5, 0.25], ["Ir", "2d", 0, 0.5, 0.75], ["Si", "4e", 0, 0, 0.3723]], "relaxed_in": "r²SCAN", "starting_structure": "a calculated one from the Open Quantum Materials Database"}, "values": {"sites": {"Gd": {"Vzz_1e21_V_per_m2": -13.9, "asymmetry": 0.0, "isotope": "155Gd", "quadrupole_coupling_size_MHz": 427, "highest_NQR_line_MHz": 214}, "Os": {"Vzz_1e21_V_per_m2": 6.16, "asymmetry": 0.0, "isotope": "189Os", "quadrupole_coupling_size_MHz": 128, "highest_NQR_line_MHz": 64.0}, "Ir": {"Vzz_1e21_V_per_m2": 11.4, "asymmetry": 0.0, "Vzz_axis": "along c", "isotope": "191Ir", "quadrupole_coupling_size_MHz": 225, "highest_NQR_line_MHz": 113}, "Si": {"Vzz_1e21_V_per_m2": -1.57, "asymmetry": 0.7}}}, "ground_state": {"method": "r²SCAN", "program": "dft", "energy_above_hull_meV_per_atom": 0, "magnetic_order": "antiferromagnetic"}, "notes_on_the_results": {"notes": ["By Löwdin's projections in the DFT code, Ir's d orbitals hold 8.09 electrons, and dxy + dx²−y² − (dxz + dyz)/2 − dz² is −0.15, with z along the axis of Vzz. These counts move charge from anions to cations, so they compare only between sites with like neighbours, and to about 0.03 electron. A positive imbalance makes Vzz more positive, but uneven p orbitals, which aren't counted, often outweigh it.", "The gradient at Ir is less sure than the known error says.", "At Gd, Os and Si, a coarser mesh of k-points may change the gradient by up to a quarter, or by 0.04 × 10²¹ V/m² where it is small."]}, "run_times": {"this_property": ["r²SCAN single point with electric field gradients (10 atoms, 2,688 k-points, spin-polarised): 3.1 min on 16 vCPUs (Intel Xeon).", "r²SCAN single point with electric field gradients on a coarser k-mesh as a check (10 atoms, 1,152 k-points, spin-polarised): 2.9 min on 16 vCPUs (Intel Xeon).", "r²SCAN single point (10 atoms, 576 k-points, spin-polarised): 44 s on 16 vCPUs (AMD EPYC).", "Together these used 1.8 vCPU-hours."]}}